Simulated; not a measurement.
{"formula": "Sc4ZnGaO", "space_group": "Cmcm", "property": "relaxed structure and formation energy", "method": {"name": "r²SCAN", "program": "dft", "known_error": "On alloys and other crystals with few anions or none in our tests, it missed measured formation enthalpies by 0.05 eV per atom and volumes by 1.5% on average. Its competing phases and elements may have used any of our builds. Put on one zero, their energies agreed within 0.13 meV per atom in nine of ten, but about one magnetic run in fifty ended in another state."}, "notes": ["A learned potential took the relaxation's first steps, and DFT finished it. No distortion of lower symmetry was looked for, except any that an order of spins or orbitals brings, so the crystal may be unstable against one.", "The hull is built from a list of measured and predicted phases of these elements, in the same method. Most of those were relaxed by a learned potential and then loosely by DFT, which in a few left the potential's cell as it was.", "In our tests the cohesive energies of 22 transition metals missed by 0.4 eV per atom on average, and a compound carries its elements' errors in proportion.", "The states at the Fermi level are averaged over about 0.1 eV.", "A label such as Sc1 counts that element's sites, in the structure's order.", "Our list of phases has no other structure of this formula, so none was compared."], "structure": {"cell": {"a": 5.993, "b": 14.26, "c": 5.991}, "sites": [["Sc", "4c", 0, 0.077, 0.25], ["Sc", "4c", 0, 0.4203, 0.25], ["Sc", "8d", 0.25, 0.25, 0], ["Zn", "4c", 0, 0.883, 0.25], ["Ga", "4c", 0, 0.6152, 0.25], ["O", "4c", 0, 0.2499, 0.25]], "relaxed_in": "r²SCAN", "before_relaxation": {"source": "a calculated one from the Alexandria database", "space_group": "Cmcm", "cell": {"a": 6.032, "b": 14.345, "c": 6.031}, "sites": [["Sc", "4c", 0, 0.0775, 0.25], ["Sc", "4c", 0, 0.4204, 0.25], ["Sc", "8d", 0.25, 0.25, 0], ["Zn", "4c", 0, 0.8833, 0.25], ["Ga", "4c", 0, 0.6152, 0.25], ["O", "4c", 0, 0.2498, 0.25]]}}, "values": {"formation_energy_eV_per_atom": -1.202, "energy_above_hull_meV_per_atom": 95, "cohesive_energy_eV_per_atom": 4.53, "band_gap_eV": 0.0, "states_at_fermi_level_per_eV_per_atom": 0.48, "unenhanced_sommerfeld_coefficient_mJ_per_K2_per_mol_of_atoms": 1.14, "density_g_per_cm3": 4.29, "volume_Å3_per_atom": 18.28, "magnetic_order": "none", "dimensions_of_bonding": 3, "is_polar": false, "nearest_neighbours_Å": {"Sc–O": 2.12, "Sc–Zn": 2.77, "Sc–Ga": 2.78}, "neighbours": {"Sc1": "1 O at 2.47 Å, 3 Zn (1 at 2.77 and 2 at 3.05 Å), 2 Ga at 3.05 Å and 4 Sc at 3.25 Å", "Sc2": "1 O at 2.43 Å, 3 Ga (1 at 2.78 and 2 at 3.04 Å), 2 Zn at 3.04 Å and 4 Sc at 3.22 Å", "Sc3": "2 O at 2.12 Å (180° apart), 2 Zn at 2.84 Å, 2 Ga at 2.86 Å and 8 Sc (4 at 3.00, 2 at 3.22 and 2 at 3.25 Å)", "Zn": "9 Sc at 2.77 to 3.05 Å", "Ga": "9 Sc at 2.78 to 3.05 Å", "O": "6 Sc (4 at 2.12, 1 at 2.43 and 1 at 2.47 Å) [OSc₆ octahedron, uneven bonds]"}, "shortest_distances_of_other_pairs_Å": {"Zn–Ga": 3.82}, "lowest_mixture_of_other_formulas": [{"formula": "Sc6ZnGaO2", "space_group": "Fm-3m", "share_of_atoms": 0.549, "formation_energy_eV_per_atom": -1.588, "structure_is_from": "our own calculations"}, {"formula": "Sc3Ga2", "space_group": "I4/mcm", "share_of_atoms": 0.22, "formation_energy_eV_per_atom": -0.643, "structure_is_from": "the Materials Project"}, {"formula": "ScZn", "space_group": "Pm-3m", "share_of_atoms": 0.176, "formation_energy_eV_per_atom": -0.407, "structure_is_from": "the Materials Project"}, {"formula": "Sc2O3", "space_group": "Ia-3", "share_of_atoms": 0.055, "formation_energy_eV_per_atom": -3.857, "structure_is_from": "the Materials Project"}], "energy_above_that_mixture_meV_per_atom": 95}, "notes_on_the_results": {"notes": ["The formation energy is relative to hcp Sc (ferromagnetic in r²SCAN, unlike the real metal; the moments lower that metal by about 40 meV per Sc atom), hcp Zn, α-Ga and O₂ molecules.", "No lower state came from starting with parallel or opposed spins. The first, coarse run had moments, which died in the relaxation."]}, "run_times": {"relaxation_and_ground_state": ["The learned potential PET-MAD, first guess at the structure, which DFT may not use (14 atoms): 10 s on 4 vCPUs (AMD EPYC).", "r²SCAN single point, 2 runs (14 atoms): 18 s (144 k-points, light settings) and 27 s (36 k-points, spin-polarised) on 4 vCPUs (Intel Xeon).", "r²SCAN single point, 9 runs: from 9 s (14 atoms, 144 k-points, spin-polarised, light settings) to 93 s (28 atoms, 72 k-points, spin-polarised, light settings) on 16 vCPUs, summing to 4.1 min.", "r²SCAN relaxation, 2 runs (14 atoms, 160 k-points, spin-polarised, 5 steps): 22 to 30 s each on 16 vCPUs (Intel Xeon).", "r²SCAN single point with band energies (14 atoms, 200 k-points, bands at 166 k-points): 11 s on 16 vCPUs (AMD EPYC).", "Together these used 86 vCPU-minutes."]}}